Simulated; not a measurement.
{"formula": "ZrCr2", "space_group": "Fd-3m", "property": "the elastic constants, and the bulk, shear and Young's moduli", "method": {"name": "small strains, starting from the crystal as relaxed in vdW-DF2", "program": "VASP 6.6.1", "run_in": "vdW-DF2", "as_run": ["VASP strained the relaxed crystal, in vdW-DF2."], "in_general": "The cell is strained slightly along each independent direction, its atoms are relaxed, and the elastic constants are read from the stresses, in the ground state's own method and magnetic order. The moduli are Hill's means for a dense polycrystal at 0 K. They say how a perfect crystal gives at first, and nothing of when it yields or breaks. Our DFT code, VASP or ABINIT gives the forces and stresses, and our own scripts fit the constants to them. Outside our DFT code they also relax the atoms, and they correct VASP's stress for its cutoff."}, "notes": ["VASP strained the relaxed crystal, in vdW-DF2."], "values": {"bulk_modulus_in_GPa": 165, "shear_modulus_in_GPa": 46, "Young's_modulus_in_GPa": 125}, "structure": {"origin_choice": 2, "cell": {"a": 7.254}, "sites": [["Zr", "8a", 0.125, 0.125, 0.125], ["Cr", "16d", 0.5, 0.5, 0.5]], "relaxed_in": "vdW-DF2", "starting_structure": "a measured one from the Crystallography Open Database"}, "notes_on_the_results": {"notes": ["Elastic constants in GPa (atoms relaxed under strains of about 2%): C₁₁ = 220, C₁₂ = 137, C₄₄ = 48.9.", "A polycrystal, by Hill's mean: bulk modulus 165 GPa, shear modulus 45.7 GPa, Young's modulus 125 GPa, Poisson's ratio 0.37."]}, "run_times": {"this_calculation": ["The learned potential PET-OMat, finite-difference Hessian to precondition DFT's relaxation, 2 runs (6 atoms): 8 to 10 s each on 4 vCPUs (Intel Xeon).", "VASP, vdW-DF2 relaxation in a fixed cell for the elastic constants, 2 runs (6 atoms, 13×13×13 k-mesh, 3 steps): 8.1 to 12 min each on 16 vCPUs.", "Together these used 5.5 vCPU-hours."]}}